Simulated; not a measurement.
{"series": "Ni(CH3N(CH2)CH2CH(CH3)O)*, on the clean faces of conductors", "what_changes": "the face", "about": "These values are gathered from the members' own records, and the series may have further members that aren't given here. A pair of members is compared in the methods that have both. The methods disagree on it if two put it in opposite orders, each by more than any stated margin, and it's otherwise too close to tell if one is within that margin. Signs are counted likewise. A percentage is null where the mean size is within the margin. Agreement between methods doesn't show that they're right.", "quantities": [{"quantity": "the energy of Ni(solid) + 5 CH4(g) + NH3(g) + H2O(g) → Ni(CH3N(CH2)CH2CH(CH3)O)* + 7 H2(g), in eV", "methods_and_checks": ["Plane-wave PAW DFT. rev-vdW-DF2 made the structures and vibrations, from starts that learned potentials proposed, and r²SCAN+rVV10, optB88-vdW and RPBE are single points on those structures. optB88-vdW is close kin to rev-vdW-DF2, so their agreement shows little, and RPBE has no dispersion, so it binds large fragments too weakly. A star marks what is adsorbed. Each fragment is alone in its cell on a clean face, where a film that grows is crowded and rough. Energies are electronic, with no zero-point energy unless they say so. Against 9 binding energies of H, O and small molecules on Ru, Rh and Ir, derived from measurements, the mean absolute error was 0.33 eV (29% of the mean size) in rev-vdW-DF2, 0.49 (43%) in r²SCAN+rVV10, 0.33 (29%) in optB88-vdW and 0.29 (25%) in RPBE. In rev-vdW-DF2, all of them were too strong. RPBE's error is mostly that of NH₃ and two alkanes, which it binds too weakly or not at all. In rev-vdW-DF2, 7 differences between them of over 0.2 eV (0.61 on average) were 25% off, and 100% had the right sign. So rev-vdW-DF2 missed our pass mark (0.2 eV and 25%, with differences under 50% off and 85% right in sign). Trends between faces are barely tested. No measured case had a halogen, a precursor or a large ligand, or was on Mo or a compound. In all 26 whole reactions that were checked against tabulated enthalpies (of metal halides, carbonyls and RuO₄), all four methods put the way from the gaseous precursor to the film too far uphill, by a mean 1.6 to 1.9 eV a molecule (47% to 57% of the mean size). Their spread doesn't show this error, and how it's shared among the steps is unknown."], "members": [{"member": "Ni(111)", "rev-vdW-DF2": 4.53, "r²SCAN+rVV10": 4.83, "optB88-vdW": 4.32, "RPBE": 7.08}, {"member": "δ-Ni₂Si(100)", "rev-vdW-DF2": 3.58, "r²SCAN+rVV10": 4.03, "optB88-vdW": 3.46, "RPBE": 6.08}], "agreement": {"margin": 0.05, "all methods but RPBE": {"on_each_member's_sign": {"agree": 2, "disagree": 0}, "on_each_pair's_order": {"agree": 1, "disagree": 0}}, "all methods": {"on_each_member's_sign": {"agree": 2, "disagree": 0}, "on_each_pair's_order": {"agree": 1, "disagree": 0}}, "r²SCAN+rVV10 against rev-vdW-DF2": {"on_each_member's_sign": {"agree": 2, "disagree": 0}, "on_each_pair's_order": {"agree": 1, "disagree": 0}, "mean_difference": 0.375, "mean_absolute_difference_as_percent_of_the_mean_size": 9.2, "mean_absolute_difference_in_changes_between_members_as_percent_of_their_mean_size": 15.8}, "optB88-vdW against rev-vdW-DF2": {"on_each_member's_sign": {"agree": 2, "disagree": 0}, "on_each_pair's_order": {"agree": 1, "disagree": 0}, "mean_difference": -0.165, "mean_absolute_difference_as_percent_of_the_mean_size": 4.1, "mean_absolute_difference_in_changes_between_members_as_percent_of_their_mean_size": 9.5}, "RPBE against rev-vdW-DF2": {"on_each_member's_sign": {"agree": 2, "disagree": 0}, "on_each_pair's_order": {"agree": 1, "disagree": 0}, "mean_difference": 2.52, "mean_absolute_difference_as_percent_of_the_mean_size": 62.3, "mean_absolute_difference_in_changes_between_members_as_percent_of_their_mean_size": 5.3}}}]}